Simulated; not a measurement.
{"formula": "Sn3Se3S", "space_group": "Cmcm", "property": "electric field gradients and quadrupole couplings", "method": {"name": "r²SCAN+rVV10", "program": "dft", "known_error": "In our tests on 74 crystals, 83 quadrupole couplings of various elements lay typically 10% from the measured ones, and within 25% four times in five, though small ones can be far off."}, "notes": ["The gradients are for atoms at rest. Vzz is the tensor's principal value of largest size. A coupling is the size of eQVzz/h, for the isotope's tabulated quadrupole moment Q (Stone, IAEA, INDC(NDS)-0833, 2021). A site's number counts its element's sites in the structure's order.", "Spin–orbit coupling is left out, which can move the gradients at and beside Sn. In our tests it moved some heavy elements' by next to nothing, and Bi's in Bi₂Se₃ by over half."], "values": {"sites": {"Sn1": {"Vzz_1e21_V_per_m2": -8.16, "asymmetry": 0.62}, "Sn2": {"Vzz_1e21_V_per_m2": -4.39, "asymmetry": 0.01}, "Se1": {"Vzz_1e21_V_per_m2": 14.4, "asymmetry": 0.47}, "Se2": {"Vzz_1e21_V_per_m2": -9.1, "asymmetry": 0.13}, "S": {"Vzz_1e21_V_per_m2": -14.3, "asymmetry": 0.29, "Vzz_axis": "along c", "isotope": "33S", "quadrupole_coupling_size_MHz": 24.0, "highest_NQR_line_MHz": 12.1}}}, "structure": {"cell": {"a": 11.18, "b": 11.543, "c": 5.752}, "sites": [["Sn", "4c", 0, 0.1285, 0.25], ["Sn", "8g", 0.2335, 0.3762, 0.25], ["Se", "4c", 0, 0.8746, 0.25], ["Se", "8g", 0.245, 0.6264, 0.25], ["S", "4c", 0, 0.3511, 0.25]], "relaxed_in": "r²SCAN+rVV10", "starting_structure": "a calculated one from the Alexandria database"}, "ground_state": {"method": "r²SCAN+rVV10", "program": "dft", "energy_above_hull_meV_per_atom": 109, "magnetic_order": "none"}, "notes_on_the_results": {"notes": ["By Löwdin's projections, S's p orbital along the axis of Vzz holds 1.82 electrons, and the two across it 1.41 each on average. These counts move charge from anions to cations, so they compare only between sites with like neighbours, and to about 0.03 electron. In our tests such counts followed large changes of a gradient, but not always those of about 10%.", "At Sn1, Sn2, Se1 and Se2, a coarser mesh of k-points may change the gradient by up to a quarter, or by 0.04 × 10²¹ V/m² where it is small.", "The remaining notes are on the crystal's structure and ground state.", "Another structure of this formula, one from Alexandria in space group P2_1/m, lies 75 meV per atom below the crystal."]}, "run_times": {"this_property": ["r²SCAN+rVV10 single point with electric field gradients, 2 runs (14 atoms): 17 s (216 k-points) and 22 s (512 k-points) on 16 vCPUs (AMD EPYC).", "r²SCAN+rVV10 single point (14 atoms, 216 k-points): 22 s on 16 vCPUs (AMD EPYC).", "Together these used 16 vCPU-minutes."]}}